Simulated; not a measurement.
{"formula": "ScZr4N4", "space_group": "I4/m", "property": "orbital make-up of the electronic states", "method": {"name": "r²SCAN, with Löwdin's projections of the states", "program": "our DFT code", "known_error": "In our tests on 61 crystals, our DFT code and VASP agreed within 0.05 eV on a centre and 1 point on a share nine times in ten, but another choice of orbitals often changes a share by 10 to 60% of itself, and typically moves a centre by 0.1 eV, or by 0.3 for an early metal's d and 0.7 for a metal's p."}, "notes": ["Our DFT code projects the states on free atoms' orbitals, made orthogonal by Löwdin's method, and our own script averages over energy, so counts and shares are approximate.", "A shell's centre is the mean energy of the middle 80% of its filled states, over all its element's atoms, and its marks are the means around their 10% and 90% points. Its count includes its share of the bonds, so a formally empty shell has one too.", "What a shell has below the lowest energy that is counted, as in the 2s bands of N, O and F, is left out, so its count can be short.", "Energies are from the Fermi level, and states are counted down to −12 eV. A shell may have gaps between its marks, so its centre is a mean and needn't be a level. Weight in a distant band can pull a mark far out, and the centre too.", "Densities of states are of both spins, and are converged to about 5%, except beside narrow peaks and in dips. Those at the Fermi level are averaged over about 0.1 eV, so beside a steep edge they take in its tail.", "The rest of the states lies in shells that aren't named, such as most elements' outer s, or in no orbital, as between the atoms. Most metals' empty p shells aren't projected on, so their neighbours' counts and shares take in part of that weight.", "The d shell of Sc is wide enough to take in part of the neighbours' states, so its weight in the filled states and at the Fermi level can be too high."], "values": {"filled_shells": {"Sc 3d": {"electrons_per_atom": 1.7, "centre_eV": -2.48, "lower_mark_eV": -5.7, "upper_mark_eV": -0.3}, "Zr 4d": {"electrons_per_atom": 2.6, "centre_eV": -3.59, "lower_mark_eV": -6.3, "upper_mark_eV": -0.6}, "N 2p": {"electrons_per_atom": 4.1, "centre_eV": -5.13, "lower_mark_eV": -6.4, "upper_mark_eV": -4.0}}, "states_at_the_fermi_level_per_eV_per_atom": 0.37, "mean_states_per_eV_per_atom_in_ranges_from_the_fermi_level": {"−1.5 to 0 eV": 0.3, "−0.3 to 0 eV": 0.33, "0 to 0.3 eV": 0.37, "0 to 1.5 eV": 0.41}, "shares_at_the_fermi_level_percent": {"Zr 4d": 63, "Sc 3d": 19, "N 2p": 13, "the rest": 5}, "states_at_the_fermi_level_per_eV_per_atom_of_its_element": {"Sc 3d": 0.63, "Zr 4d": 0.52, "N 2p": 0.11}}, "structure": {"cell": {"a": 7.266, "c": 4.57}, "sites": [["Sc", "2a", 0, 0, 0], ["Zr", "8h", 0.1879, 0.3891, 0], ["N", "8h", 0.0992, 0.7013, 0]], "relaxed_in": "r²SCAN", "starting_structure": "a calculated one from the Alexandria database"}, "ground_state": {"method": "r²SCAN", "program": "our DFT code", "energy_above_hull_meV_per_atom": 45, "magnetic_order": "none"}, "notes_on_the_results": {"notes": ["Within 1.5 eV of the Fermi level the density of states, per eV and atom and averaged over about 0.1 eV, is highest (0.52) at the upper end of that range. Within 1.5 eV of the Fermi level it is lowest (0.25) at −0.65 eV."]}, "run_times": {"this_property": ["Our DFT code, r²SCAN single point with density of states (9 atoms, 9×9×9 k-mesh, 17×17×17 k-mesh for the density of states): 23 s on 16 vCPUs (AMD EPYC)."]}}